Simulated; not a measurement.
{"formula": "LiCl", "space_group": "Fm-3m", "property": "the electronic and static permittivities, Born charges and optical vibrations at Γ", "method": {"name": "the dielectric response, starting from the crystal as relaxed in HSEsol", "program": "our DFT code", "run_in": "HSEsol", "as_run": ["Our DFT code calculated the response to a field and the vibrations at Γ by perturbation theory in HSEsol, for the relaxed crystal."], "by_quantity": ["birefringence: HSEsol, of the electrons alone, at long wavelengths; in size", "refractive index: HSEsol, of the electrons alone, at long wavelengths"], "in_general": "Perturbation theory gives the electronic permittivity and, except in most magnets, the Born charges. Where it can't take the ground state's functional, another stands in. Harmonic vibrations give the ions' part. Against measurements, r²SCAN's electronic permittivity was typically 5% off (HSE06's 2%), at worst 31% high or 66% low, and the top frequency 3%. Across 120 crystals, r²SCAN's static permittivity was typically 4% off below 20, and 21% above. Our DFT code gives the electrons' response and force constants. A repeat uses VASP. Our own scripts take slopes where runs give only forces or Berry phases, impose symmetry and sum rules, find the modes, and apply Gonze and Lee's formulas."}, "notes": ["Our DFT code calculated the response to a field and the vibrations at Γ by perturbation theory in HSEsol, for the relaxed crystal."], "structure": {"cell": {"a": 5.052}, "sites": [["Li", "4a", 0, 0, 0], ["Cl", "4b", 0.5, 0.5, 0.5]], "relaxed_in": "HSEsol", "starting_structure": "a measured one from the Crystallography Open Database"}, "values": {"electronic_permittivity": 2.91, "static_permittivity": 11.6, "refractive_index": 1.706, "birefringence": 0, "lowest_optical_vibration_at_Γ_in_cm⁻¹": 204, "highest_vibration_at_Γ_without_the_longitudinal_shift_in_cm⁻¹": 204, "highest_vibration_at_Γ_with_the_longitudinal_shift_in_cm⁻¹": 408}, "notes_on_the_results": {"notes": ["Electronic permittivity ε∞, with the ions held: 2.91. Well below the gap and above the vibrations, the mean gives a refractive index of 1.706.", "Born charges in e, as means over directions: Li +1.18, Cl −1.18.", "Static permittivity, with the ions free and the cell held: 11.6. The ions' part comes from the vibration at 204 cm⁻¹, whose kinetic energy is 84% Li and 16% Cl.", "Optical vibrations at Γ, without the longitudinal shift, in cm⁻¹: 204* (×3). Those marked * are infrared-active. With the field that a long polar wave brings, the highest frequency in any direction is 408 cm⁻¹."]}, "run_times": {"this_calculation": ["Our DFT code, HSEsol DFPT Γ-point phonons with their ground state (2 atoms, 7×7×7 k-mesh): 85 s on 16 vCPUs (Intel Xeon).", "Our DFT code, HSEsol single point (2 atoms, 4×4×4 k-mesh): 2 s on 16 vCPUs (Intel Xeon).", "Our DFT code, HSEsol DFPT permittivity and Born charges with their ground state (2 atoms, 4×4×4 k-mesh, 4×4×4 k-mesh for the field's response in a reduced basis, 4×4×4 k-mesh for the exact exchange in that response): 14 s on 16 vCPUs (Intel Xeon).", "Together these used 27 vCPU-minutes."]}}